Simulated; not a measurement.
{"formula": "Tl2PuBr6", "space_group": "P-31m", "property": "relaxed structure and formation energy", "method": {"name": "r²SCAN+rVV10", "program": "dft", "known_error": "On compounds of Pa to Cm in our tests, with or without rVV10, it missed over 50 measured formation enthalpies by 0.07 to 0.08 eV per atom and 147 volumes by 2.2% on average."}, "notes": ["A learned potential took the relaxation's first steps, and DFT finished it. No distortion of lower symmetry was looked for, except any that an order of spins or orbitals brings, so the crystal may be unstable against one.", "The values with spin–orbit coupling rest on a further run, with no atom moved and the spins started along c. All the others leave it out. With Pa to Cm we haven't tested the coupling's effect on the formation energy against measurement, and it can differ much between functionals and between programs.", "The hull is built from a list of measured and predicted phases of these elements, in the same method. Most of those were relaxed by a learned potential and then loosely by DFT, which in a few left the potential's cell as it was.", "In our tests the cohesive energies of Th to Cm missed by up to 1 eV per atom.", "Without spin–orbit coupling, which lowers free atoms of Tl, Pb, Bi and Po, the cohesive energy is too high.", "The density takes Pu's mass number as 244.", "A partly filled 5f shell has several states in r²SCAN, and a calculation can end in one that is up to 0.1 eV per atom above the lowest, with another gap and another ranking of the magnetic orders.", "The moments on plutonium are the spins alone, without the orbital moment, which opposes the spin and is usually as large or larger. The real moments on plutonium, and their order, may be quite different, or they may vanish. With five 5f electrons plutonium's real moment is about 1 μB at most, and with six it is zero, so a larger spin here doesn't mean a larger real moment.", "Plutonium has no stable isotope, so this crystal is radioactive.", "Its gap is called direct or indirect in the zone of the magnetic cell, which is twice as large as the crystal's primitive cell and folds its bands. r²SCAN puts the filled 5f levels of plutonium too high and the empty ones too low, so the real gap may be much wider than r²SCAN's, as it was by 1.5 to 2 eV in our tests of three dioxides.", "r²SCAN+rVV10 can choose the wrong magnetic order, or give one to a crystal that really has none."], "caution": "Some of these results are doubtful; see the notes after them.", "structure": {"cell": {"a": 7.903, "c": 6.373}, "sites": [["Tl", "2c", "1/3", "2/3", 0], ["Pu", "1a", 0, 0, 0], ["Br", "6k", 0.2842, 0, 0.2534]], "relaxed_in": "r²SCAN+rVV10", "before_relaxation": {"source": "a calculated one, made by putting other elements into a structure from the Materials Project or the Crystallography Open Database and relaxing it with the learned potential PET-OMat", "space_group": "P-31m", "cell": {"a": 8.136, "c": 7.098}, "sites": [["Tl", "2c", "1/3", "2/3", 0], ["Pu", "1a", 0, 0, 0], ["Br", "6k", 0.28, 0, 0.2234]]}}, "values": {"formation_energy_eV_per_atom": -1.292, "energy_above_hull_meV_per_atom": 54, "cohesive_energy_eV_per_atom": 3.21, "band_gap_eV": 0.59, "gap_is_direct": true, "least_direct_gap_eV": 0.59, "density_g_per_cm3": 5.45, "volume_Å3_per_atom": 38.3, "magnetic_order": "antiferromagnetic", "kind_of_order_is_decided_in_this_method": false, "net_moment_μB_per_formula_unit": 0.0, "formation_energy_with_spin_orbit_eV_per_atom": -1.267, "band_gap_with_spin_orbit_eV": 0.77, "dimensions_of_bonding": 2, "is_polar": false, "nearest_neighbours_Å": {"Pu–Br": 2.77, "Tl–Br": 3.27}, "neighbours": {"Tl": "6 Br at 3.27 Å [TlBr₆ octahedron, angles 74 to 98°]", "Pu": "6 Br at 2.77 Å [PuBr₆ octahedron]", "Br": "1 Pu at 2.77 Å and 2 Tl at 3.27 Å"}, "lowest_mixture_of_other_formulas": [{"formula": "Tl2PuBr5", "space_group": "Pnma", "share_of_atoms": 0.711, "formation_energy_eV_per_atom": -1.49, "structure_is_from": "Alexandria"}, {"formula": "TlBr3", "space_group": "C2/m", "share_of_atoms": 0.178, "formation_energy_eV_per_atom": -0.577, "structure_is_by_analogy": true}, {"formula": "PuBr4", "space_group": "C2/c", "share_of_atoms": 0.111, "formation_energy_eV_per_atom": -1.583, "structure_is_by_analogy": true}], "energy_above_that_mixture_meV_per_atom": 46}, "notes_on_the_results": {"notes": ["The lowest orders that were compared lie within 1 meV per magnetic atom of each other, so in this method the crystal would order only below about 10 K, if at all, unless other pairs of spins couple more strongly.", "Through its 6 Br, Tl shares edges with 3 Tl and 3 Pu. Through its 6 Br, Pu shares edges with 6 Tl.", "The strongest bonds, judged by their lengths, form layers, and the shortest contact between those is Br–Br at 3.86 Å.", "The formation energy is relative to hcp Tl, distorted δ-Pu (not its usual form, antiferromagnetic in r²SCAN+rVV10, unlike the real metal) and solid Br₂.", "The crystal lies 54 meV per atom above another structure of this formula, one from Alexandria in space group P2_1/c. That structure has a formation energy of −1.346 eV per atom and 34.1 Å³ per atom, and is listed with 18 atoms in its primitive cell. On its own mesh of k-points, that structure's gap is 0.9 eV in r²SCAN+rVV10 (a full calculation may find another magnetic order, and a gap that differs by about 1 eV).", "The magnetic order is undecided, since the lowest states are too close to rank with confidence.", "The gap depends on the order: in r²SCAN+rVV10 and on the same k-points, another state, with a net moment of 4.0 μB per formula unit, has a gap that is 0.12 eV narrower.", "Spin–orbit coupling changes the gap by at most a third, and on average narrows the direct gaps by under a third of the least one, so the bands are taken not to be inverted by it."]}, "run_times": {"relaxation_and_ground_state": ["r²SCAN+rVV10 single point, 5 runs (spin-polarised): from 17 s (18 atoms, 48 k-points, light settings) to 49 s (18 atoms, 40 k-points, light settings) on 16 vCPUs, summing to 2.6 min.", "r²SCAN+rVV10 single point, 6 runs (spin-polarised): from 20 s (9 atoms, 80 k-points, light settings) to 72 s (9 atoms, 192 k-points) on 4 vCPUs, summing to 4.0 min.", "r²SCAN+rVV10 single point (18 atoms, 48 k-points, spin-polarised, light settings): 7 s on one H100 GPU.", "r²SCAN+rVV10 relaxation (9 atoms, 4×4×4 k-mesh, spin-polarised, 10 steps): 4.6 min on 4 vCPUs (Intel Xeon Platinum 8488C).", "r²SCAN+rVV10 relaxation, 3 runs (9 atoms, spin-polarised, 2 steps): from 19 s (80 k-points) to 61 s (150 k-points) on 16 vCPUs (AMD EPYC), summing to 1.8 min.", "r²SCAN+rVV10 relaxation (18 atoms, 96 k-points, spin-polarised, 2 steps): 21 s on one H100 GPU.", "r²SCAN+rVV10 single point with band energies, 2 runs (18 atoms, 96 k-points, spin-polarised): 39 s (bands at 19 k-points) and 57 s (bands at 98 k-points) on 16 vCPUs (AMD EPYC).", "r²SCAN+rVV10 single point with band energies (18 atoms, 16 k-points, bands at 13 k-points, spin-polarised): 9 s on one H100 GPU.", "r²SCAN+rVV10+SOC single point with band energies, 2 runs (18 atoms, 16 k-points): 7.5 min (bands at 13 k-points) and 20 min (with a search for the band edges over many further k-points) on 16 vCPUs.", "Together these used 9.5 vCPU-hours and 37 s of an H100."]}}